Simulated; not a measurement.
{"formula": "CoRhGe2", "space_group": "Pmc2_1", "property": "electric field gradients and quadrupole couplings", "method": {"name": "r²SCAN", "program": "dft", "known_error": "In our tests on 74 crystals, none a known magnet or with a U, 83 quadrupole couplings lay typically 10% from the measured ones, but small ones can be far off, and in four salts with nearly degenerate d orbitals Fe's Mössbauer splittings were mostly 1.6 to 3 times too large."}, "notes": ["The gradients are for atoms at rest. Vzz is the tensor's principal value of largest size. A coupling is the size of eQVzz/h, for the isotope's tabulated quadrupole moment Q (Stone, IAEA, INDC(NDS)-0833, 2021). A site's number counts its element's sites in the structure's order.", "The gradients are those of the magnetic state, whose order, uneven filling of the orbitals or slight distortion can give a site a gradient or an asymmetry that the structure's symmetry forbids. Where it makes a site's atoms differ, the largest is given. An NQR line leaves out the hyperfine field of that order, which would split it.", "The remaining notes are on the crystal's structure and ground state.", "r²SCAN puts the magnetic metals Cr, Fe and Co too low in energy beside many of their compounds, so one that has been made can seem unstable, most of all where that element is among its competing phases.", "r²SCAN can give a metal moments that are too large, or that the real one lacks, and can choose the wrong order."], "caution": "Some of these results are doubtful; see the notes after them.", "values": {"sites": {"Co": {"Vzz_1e21_V_per_m2": -5.21, "asymmetry": 0.53, "Vzz_axis": "at 43° to its shortest bond (to Ge)", "isotope": "59Co", "quadrupole_coupling_size_MHz": 52.9, "highest_NQR_line_MHz": 11.0}, "Rh": {"Vzz_1e21_V_per_m2": 5.55, "asymmetry": 0.27}, "Ge1": {"Vzz_1e21_V_per_m2": -7.98, "asymmetry": 0.86, "isotope": "73Ge", "quadrupole_coupling_size_MHz": 37.8, "highest_NQR_line_MHz": 5.91}, "Ge2": {"Vzz_1e21_V_per_m2": -9.76, "asymmetry": 0.06, "isotope": "73Ge", "quadrupole_coupling_size_MHz": 46.3, "highest_NQR_line_MHz": 7.71}}}, "structure": {"cell": {"a": 3.159, "b": 6.344, "c": 5.602}, "sites": [["Co", "2a", 0, 0.0449, 0], ["Rh", "2b", 0.5, 0.4452, 0.0042], ["Ge", "2a", 0, 0.3009, 0.3118], ["Ge", "2b", 0.5, 0.1759, 0.6971]], "relaxed_in": "r²SCAN", "starting_structure": "a calculated one from the Open Quantum Materials Database"}, "ground_state": {"method": "r²SCAN", "program": "dft", "energy_above_hull_meV_per_atom": 25, "magnetic_order": "antiferromagnetic"}, "notes_on_the_results": {"notes": ["By Löwdin's projections, Co's d orbitals hold 7.94 electrons, and dxy + dx²−y² − (dxz + dyz)/2 − dz² is −0.12, with z along the axis of Vzz. These counts move charge from anions to cations, so they compare only between sites with like neighbours, and to about 0.03 electron. A positive imbalance makes Vzz more positive, but uneven p orbitals, which aren't counted, often outweigh it.", "At Rh, Ge1 and Ge2, a coarser mesh of k-points may change the gradient by up to a quarter, or by 0.04 × 10²¹ V/m² where it is small.", "Where the asymmetry is near 1, Vzz's sign and axis say little."]}, "run_times": {"this_property": ["r²SCAN single point with electric field gradients, 2 runs (16 atoms, spin-polarised): 69 s (864 k-points) and 73 s (396 k-points) on 16 vCPUs (AMD EPYC).", "r²SCAN single point (16 atoms, 396 k-points, spin-polarised): 66 s on 16 vCPUs (AMD EPYC).", "Together these used 55 vCPU-minutes."]}}